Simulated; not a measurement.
{"formula": "V2MoGe6", "space_group": "C222", "property": "plasma frequency and Fermi velocity", "method": {"name": "r²SCAN", "program": "The DFT code and BoltzTraP2 26.3.1", "known_error": "In our tests on 28 metals, its plasma frequencies missed the measured ones by 13% in the median and were mostly too high, most of all in the magnets Fe and FeSn, at 1.7 and 2.6 times the measured."}, "notes": ["BoltzTraP2 interpolated the bands from 350 irreducible k-points. The sums over the Fermi surface are at 300 K, without spin–orbit coupling. The plasma frequency is Drude's, unscreened. All electrons are taken to have one mean free path λ, which isn't calculated. Correlations that make electrons heavier are left out.", "These are the figures of the magnetic order that is given, and can change much with that order.", "The remaining notes are on the crystal's structure and ground state.", "r²SCAN can give a metal moments that are too large, or that the real one lacks, and can choose the wrong order."], "caution": "The crystal's structure or ground state is in some doubt; see the notes after the results.", "structure": {"cell": {"a": 4.815, "b": 8.317, "c": 6.621}, "sites": [["V", "4k", 0.25, 0.25, 0.6675], ["Mo", "2a", 0, 0, 0], ["Ge", "4g", 0, 0.3325, 0], ["Ge", "8l", 0.2447, 0.4164, 0.3359]], "relaxed_in": "r²SCAN", "starting_structure": "a calculated one from the Alexandria database"}, "values": {"plasma_frequency_eV": 1.81, "rms_fermi_velocity_1e5_m_per_s": 2.62, "resistivity_times_mean_free_path_1e-16_ohm_m2": 45.1, "lowest_plasma_frequency_eV": 1.74, "highest_plasma_frequency_eV": 1.86, "resistivity_times_mean_free_path_along_best_axis_1e-16_ohm_m2": 41.1, "resistivity_times_mean_free_path_along_worst_axis_1e-16_ohm_m2": 48.1}, "ground_state": {"method": "r²SCAN", "program": "dft", "energy_above_hull_meV_per_atom": 88, "magnetic_order": "antiferromagnetic", "kind_of_order_is_decided_in_this_method": false}, "notes_on_the_results": {"notes": ["The plasma frequency is 1.86 eV along a, 1.83 along c and 1.74 along b, with a root mean square of 1.81. On their own k-mesh, these sums have 0.27 states per eV and atom at the Fermi level.", "The resistivity times λ is 41.1 × 10⁻¹⁶ Ω m² along a, 46.7 along b and 48.1 along c, with a harmonic mean of 45.1.", "The remaining notes are on the crystal's structure and ground state.", "The magnetic order is undecided, since the lowest states are too close to rank with confidence."]}, "run_times": {"this_property": ["r²SCAN single point with band energies, 5 runs (18 atoms, 336 k-points, spin-polarised): from 65 s (bands at 60 k-points) to 2.6 min (bands at 350 k-points) on 16 vCPUs (AMD EPYC), summing to 9.7 min.", "BoltzTraP2, band interpolation and Boltzmann transport, 3 runs (18 atoms, 12 bands): from 3 s (60 irreducible k-points) to 5 s (350 irreducible k-points) on 4 vCPUs (AMD EPYC), summing to 11 s.", "Together these used 2.6 vCPU-hours."]}}